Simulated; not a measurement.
{"formula": "RhZn2Al6", "space_group": "P-62m", "property": "optical response and colour of a metal", "method": {"name": "r²SCAN", "program": "dft", "known_error": "In our tests on 21 metals, its reflectance near 633 nm missed the measured one by 4 percentage points in the median, but by 19 to 28 in copper, TiN and AuAl₂, and in an earlier test by 38 in VN."}, "notes": ["The spectrum is that of independent particles, without local fields or spin–orbit coupling. The free electrons' damping isn't calculated, but taken as 0.1 eV. The transitions between bands are smeared by 0.1 eV, and their lifetimes, which would smooth peaks and dips, are left out.", "A reflectance is a flat surface's at normal incidence, and the colour is that of its mirror reflection in daylight. They and ε are means over polarisations. The film is free-standing and has that mean ε, and the sunlight is AM1.5G. The sphere is far smaller than the wavelength, and a value for a range is a mean over photon energy.", "The lowest plasmon is taken as the first energy at which ε₁ rises through zero with an ε₂ under 2, or under 5 if that zero is sharp. The strongest peak of energy loss can lie far higher. Over 8 eV ε₁ often grazes zero, so the plasmon can be many eV wide, and another zero could have counted. Its energy hasn't been tested against measurement."], "values": {"unscreened_plasma_energy_of_free_electrons_eV": 6.26, "least_unscreened_plasma_energy_over_polarisations_eV": 4.99, "polarisation_of_plasmon_and_onset": "along c", "lowest_plasmon_eV": 16.82, "interband_onset_eV": null, "reflectance_percent": {"450 nm": 71, "550 nm": 70, "633 nm": 68, "650 nm": 68}, "permittivity_at_633_nm": {"ε1": -5.0, "ε2": 40}, "interband_ε2": {"0.5 eV": 61, "0.75 eV": 43, "1 eV": 35, "1.25 eV": 41, "1.5 eV": 37, "2 eV": 39, "3 eV": 21, "5 eV": 5.3}, "plasmonic_quality_−ε1/ε2_at_633_nm": 0.12, "colour_CIELAB": {"L*": 87, "a*": -1, "b*": -1, "C*": 1}, "sunlight_absorbed_by_an_opaque_piece_percent": 30, "daylight_through_a_10_nm_film_percent": 9, "width_of_hyperbolic_range_eV": 0.0, "absorption_of_a_small_sphere_in_water_um2_per_um3": {"400 to 700 nm": 7.4, "700 to 1350 nm": 3.0}, "mean_interband_ε2_from_800_to_2500_nm": 41}, "structure": {"cell": {"a": 7.111, "c": 3.137}, "sites": [["Rh", "1a", 0, 0, 0], ["Zn", "2d", "1/3", "2/3", 0.5], ["Al", "3f", 0.3695, 0, 0], ["Al", "3g", 0.7185, 0, 0.5]], "relaxed_in": "r²SCAN", "starting_structure": "a calculated one from the Alexandria database"}, "ground_state": {"method": "r²SCAN", "program": "dft", "energy_above_hull_meV_per_atom": 71, "magnetic_order": "none"}, "notes_on_the_results": {"notes": ["The free electrons' plasma energy is 6.26 eV (5.0 across c and 8.2 along c). The plasmon is given for light polarised along c, where the crystal conducts best. With the transitions between bands, the lowest plasmon lies at 16.82 eV, where that polarisation's ε₁ rises through zero and ε₂, with the free electrons' part, is 0.42.", "For light polarised along c, the ε₂ of the transitions between bands is already over 1 at 0.3 eV, the lowest energy that is looked at, so no onset is given. A clear window, in which it stays under 1 just above the plasmon, is looked for only where the plasmon lies under 5 eV.", "At 633 nm, by axis, ε is 4.0 + 45i across c and −23 + 31i along c. Depending on the polarisation, it reflects 65% across c and 75% along c, a contrast of 11 points by the unrounded values.", "The absorption of a small sphere of it in water has no strong, clear peak between 0.5 and 5 eV, but rises to 59 μm² per μm³ by 5 eV. The sphere's plasmon needs ε₁ near −3.5 and a small ε₂.", "From 0.95 eV to 2.12 eV, ε₁ is negative for one polarisation and positive for another. But to count as hyperbolic it has to be larger in size than ε₂ in both, and no such range is 0.05 eV wide. Within that stretch it comes nearest at 1.52 eV, where ε is 14 + 39i across c and −25 + 37i along c."]}, "run_times": {"this_property": ["r²SCAN single point with independent-particle optics (9 atoms, 504 k-points, 80 bands, k·p interpolation between the k-points): 80 s on 4 vCPUs (Intel Xeon)."]}}